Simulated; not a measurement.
{"formula": "Au3GeSb2", "space_group": "I4/mmm", "property": "electric field gradients and quadrupole couplings", "method": {"name": "r²SCAN", "program": "dft", "known_error": "These runs use's own PAW data, which differ from the ground state's."}, "notes": ["The gradients are for atoms at rest. Vzz is the tensor's principal value of largest size. A coupling is the size of eQVzz/h, for the isotope's tabulated quadrupole moment Q (Stone, IAEA, INDC(NDS)-0833, 2021). A site's number counts its element's sites in the structure's order.", "Spin–orbit coupling is left out, which can move the gradients at and beside Au and Sb. In our tests it moved some heavy elements' by next to nothing, and Bi's in Bi₂Se₃ by over half."], "caution": "Some of these results are doubtful; see the notes after them.", "values": {"sites": {"Au1": {"Vzz_1e21_V_per_m2": -19.4, "asymmetry": 0.0, "Vzz_axis": "along c (towards a neighbouring Sb)", "isotope": "197Au", "quadrupole_coupling_size_MHz": 257, "highest_NQR_line_MHz": 129}, "Au2": {"Vzz_1e21_V_per_m2": 6.95, "asymmetry": 0.02, "Vzz_axis": "along c (along its bonds to Ge and Sb)", "isotope": "197Au", "quadrupole_coupling_size_MHz": 92.0, "highest_NQR_line_MHz": 46.0}, "Ge": {"Vzz_1e21_V_per_m2": 1.74, "asymmetry": 0.05, "isotope": "73Ge", "quadrupole_coupling_size_MHz": 8.23, "highest_NQR_line_MHz": 1.37}, "Sb": {"Vzz_1e21_V_per_m2": -5.75, "asymmetry": 0.03, "isotope": "121Sb", "quadrupole_coupling_size_MHz": 75.6, "highest_NQR_line_MHz": 22.7}}}, "structure": {"cell": {"a": 3.962, "c": 16.971}, "sites": [["Au", "2a", 0, 0, 0], ["Au", "4e", 0, 0, 0.3352], ["Ge", "2b", 0, 0, 0.5], ["Sb", "4e", 0, 0, 0.1604]], "relaxed_in": "r²SCAN", "starting_structure": "a calculated one from the Alexandria database"}, "ground_state": {"method": "r²SCAN", "program": "dft", "energy_above_hull_meV_per_atom": 92, "magnetic_order": "none"}, "notes_on_the_results": {"notes": ["By Löwdin's projections in the DFT code, Au1's d orbitals hold 9.56 electrons, and dxy + dx²−y² − (dxz + dyz)/2 − dz² is +0.04, with z along the axis of Vzz; Au2's d orbitals hold 9.61 electrons, and dxy + dx²−y² − (dxz + dyz)/2 − dz² is −0.04, with z along the axis of Vzz. These counts move charge from anions to cations, so they compare only between sites with like neighbours, and to about 0.03 electron. A positive imbalance makes Vzz more positive, but uneven p orbitals, which aren't counted, often outweigh it.", "The gradient at Au1 and Au2 is less sure than the known error says. Those of linear gold(I) were 11 to 38% too small, and those of square-planar gold(III) up to 1.9 mm/s off, most of all where the measured one is near zero.", "At Ge and Sb, a coarser mesh of k-points may change the gradient by up to a quarter, or by 0.04 × 10²¹ V/m² where it is small.", "The remaining notes are on the crystal's structure and ground state.", "The crystal's relaxation began in space group C2/m with 6 atoms in the primitive cell, and ended within 0.03 Å of the higher symmetry of space group I4/mmm."]}, "run_times": {"this_property": ["r²SCAN single point with electric field gradients (6 atoms, 3,087 k-points): 43 s on 16 vCPUs (Intel Xeon).", "r²SCAN single point with electric field gradients on a coarser k-mesh as a check (6 atoms, 1,440 k-points): 2.7 min on 4 vCPUs (Intel Xeon).", "r²SCAN single point (6 atoms, 648 k-points): 38 s on 4 vCPUs (AMD EPYC).", "Together these used 25 vCPU-minutes."]}}